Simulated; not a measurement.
{"formula": "Ca2PtGe3", "space_group": "P6/mmm", "property": "Seebeck coefficient against doping and temperature", "of": {"carriers": "electrons"}, "method": {"name": "Boltzmann equation at a constant relaxation time, on r²SCAN's bands with spin–orbit coupling", "program": "The DFT code and BoltzTraP2 26.3.1", "known_error": "In our tests on six undoped semimetals at 300 K, it had the wrong sign in four, and missed the measured coefficients by 9 to 177 μV/K. In later tests with the DFT code on ScAs and WSi₂, whose bands overlap by over 1 eV, it had the right signs, and missed their small coefficients by up to 7 μV/K. Our only test on a doped crystal whose bands overlap by over 0.1 eV in r²SCAN was Cu₃SbSe₄, which is really a semiconductor, and there it missed measured coefficients by up to 340 μV/K."}, "notes": ["Each mass is that of one parabolic band with as many electrons and the same conductivity or Seebeck coefficient. Those are of the electrons alone, and count the undoped crystal's own among them. The Seebeck mass is null where no such band was found.", "The values without an axis are for grains of all orientations side by side.", "While one sign of carrier conducts, the coefficient depends on how the relaxation time changes with energy, and not on its length. The second set of values has scattering in proportion to the density of states, which in doped crystals missed measurements by more, nearly always falling short, and sometimes had the wrong sign. Among undoped semimetals it had the measured sign in CoSi, NbP, NbAs, TaAs and ScAs, but on r²SCAN's bands not in Fe₂VAl.", "Doping only moves the Fermi level in the static crystal's bands, which is crude at 10²¹ per cm³. Phonon drag and polarons are left out, and whether the crystal can be so doped or so heated isn't calculated."], "caution": "Some of these results are doubtful; see the notes after them.", "values": {"seebeck_coefficient_microvolt_per_K": null}, "structure": {"cell": {"a": 8.456, "c": 4.23}, "sites": [["Ca", "1a", 0, 0, 0], ["Ca", "3f", 0.5, 0, 0], ["Pt", "2d", "1/3", "2/3", 0.5], ["Ge", "6m", 0.1672, 0.3344, 0.5]], "relaxed_in": "r²SCAN", "starting_structure": "a calculated one from the Open Quantum Materials Database"}, "ground_state": {"method": "r²SCAN", "program": "dft", "energy_above_hull_meV_per_atom": 0, "magnetic_order": "none"}, "notes_on_the_results": {"notes": ["The interpolation puts a band edge 55 meV beyond every calculated level, which is more than our check allows. So the figures are only a guide, and aren't counted as this crystal's values.", "The undoped crystal's own electrons and holes change the coefficient by 10 μV/K or more up to 10²¹ per cm³ at 300 K, up to 10²¹ at 600 K and up to 10²¹ at 900 K, and the second set's often at heavier doping and lower temperature too. Those values, of which some even have their sign reversed, hang on the overlap, and on giving electrons and holes the same relaxation time.", "The bands have an overlap of 1.85 eV, against an overlap of 2.07 eV without spin–orbit coupling. A narrow gap or an overlap can change much with the method, and these results with it.", "Within 0.3 eV of their bottom, the conduction bands have minima at H (2 valleys). Valleys with a barrier of under 15 meV between them count as one.", "BoltzTraP2 interpolated the bands from 634 k-points that symmetry leaves distinct, and misses further points in and around the overlap by about 9 meV.", "If the real crystal has a gap, even HSE06 may leave it too narrow or closed, since the structure was relaxed without one, which can move the bonds that set it.", "The undoped values hang on the overlap, and the coefficient above all on the assumption that electrons and holes have the same relaxation time. At 900 K the two sets disagree even in its sign, so the bands alone don't settle it.", "No doping that was calculated gives the coefficient the carriers' own sign, so they have no power factor."]}, "run_times": {"this_property": ["r²SCAN+SOC single point with band energies, 6 runs (12 atoms, 250 k-points): from 23 s (bands at 25 k-points) to 82 s (bands at 155 k-points) on 16 vCPUs (AMD EPYC), summing to 6.2 min.", "BoltzTraP2, band interpolation and Boltzmann transport (12 atoms, 14 bands, 634 irreducible k-points): 16 s on 4 vCPUs (Intel Xeon).", "BoltzTraP2, band interpolation and search for valleys (12 atoms, 14 bands, 634 irreducible k-points): 11 s on 4 vCPUs (Intel Xeon).", "Together these used 1.7 vCPU-hours."]}}